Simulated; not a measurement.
{"material": "PbSnO₃/BaTiO₃ on BaTiO₃(001)", "family": "junctions of perovskite oxides", "design": {"substrate": "BaTiO3", "face": "001", "first": "PbSnO3", "second": "BaTiO3"}, "junction": "PbSnO₃/BaTiO₃ on BaTiO₃(001)", "structure": "perovskite", "substrate": "BaTiO₃", "face": "(001)", "method": {"program": "dft", "version": "0.2.0 for most permittivities and relaxations of superlattices", "settings": "PAW at 520 eV. Each layer is relaxed in r²SCAN as a strained bulk crystal. Its band edges are those of a dielectric-dependent hybrid, which is PBE0 with its share of exact exchange set once to the inverse of the layer's electronic permittivity in r²SCAN. r²SCAN adds the shifts from a finer k-mesh and from spin–orbit coupling. The potentials at the atoms of an r²SCAN superlattice line up the two layers, whose middles are held while the interfaces relax, and the barriers are the mean of its two interfaces'."}, "check_against_measurements": {"summary": "The barrier for holes was compared with five measured junctions (Schafranek et al., 2011; Treske et al., 2015; Baniecki et al., 2017; Kim et al., 2019; Hoffmann et al., 2026), which are too few for a verdict. Two of the five are photoemission values that their authors think 0.3 and 0.4 eV too small, and two more junctions were left out since laboratories disagree. Its mean error was 0.58 eV in a value, more than the measured values' mean size of 0.34 eV, and 0.43 eV in a change between two junctions, which beats predicting no change (0.73 eV) only through one of the five. Two barriers calculated as 1.1 eV were measured as 0.16 and 0.30 eV, and one calculated as −0.54 eV as 0.15 eV. HSE06, which hadn't been chosen beforehand, did better on the same five, with 0.37 eV in a value and 0.16 eV in a change. The barrier for electrons did worse than predicting no change, with a mean error of 1.2 eV on six junctions, whose values were derived from valence offsets and gaps, or from tunnelling fits that their authors call underestimates (Kim et al., 2017 and 2019; Cho et al., 2021). Alloys and the gaps are unchecked.", "properties": {"barrier for holes": {"bar": "missed, with too few cases, an error in a change of 0.43 eV, against a bar of 0.35 and 0.73 for predicting no change, and an error in a value of 0.58 eV, against a bar of 0.17", "least_change_taken_as_resolved": "0.75 eV"}}, "failed": {"barrier for electrons": "an error in a change of 0.83 eV, against a bar of 0.13 and 0.27 for predicting no change"}}, "warnings": "An alloy is one small ordered cell, the interfaces are undoped, and the atoms don't vibrate. Whether a layer could be grown, or would relax its strain, separate or take another structure, is untested. Each bulk layer keeps a centre of inversion, so a ferroelectric is calculated unpolarised. The superlattice's free planes can polarise. In five junctions with a titanate, barring their moves in the plane changed the r²SCAN line-up by up to 0.05 eV. Relaxed in the DFT code's r²SCAN, eleven alloys' lattice constants lay from 0.1% below to 0.8% above the interpolated ones, so an alloy's strains can be out by that much. Two B cations in equal amounts are in rock-salt order, whose gap may be far from a random alloy's. The layers share an AO plane at one interface and a BO₂ plane at the other, and the barriers are the mean of the two. Those planes leave no charge even where the cations' valences differ, so any electron gas is left out.", "definitions": "The barrier for electrons is the second layer's conduction edge less the first's, and that for holes is the first's valence edge less the second's. Of the four methods, the last is the result, and the only one that the check against measurements speaks of. The substrate only sets the lattice in the plane. Strain is positive under tension, against a lattice that in an alloy is interpolated linearly between calculated ones.", "barriers_from_the_first_layer_into_the_second_eV": {"r²SCAN": {"electrons": -0.372, "holes": 0.183}, "HSE06": {"electrons": -0.179, "holes": 0.359}, "dielectric-dependent hybrid": {"electrons": -0.219, "holes": 0.229}, "that hybrid with spin–orbit coupling": {"electrons": -0.205, "holes": 0.212}}, "calculated_alignment": "staggered (type II)", "layers": [{"material": "PbSnO₃", "is_an_ordered_model_of_an_alloy": false, "strains_along_the_cell_vectors_in_the_plane_percent": [-1.91, -1.91], "principal_strains_in_the_plane_percent": [-1.91, -1.91], "strain_along_the_growth_percent": 2.35, "mean_bonds_A": {"Sn–O": 2.057}, "mean_B_O_B_angles_degrees": {"in the plane": 157.1, "across the plane": 167.9}, "electronic_permittivity_r2scan": 5.57, "share_of_exact_exchange": 0.18, "orbitals_of_the_edges_r2scan": {"valence": {"O 2p": 0.756, "Pb 6s": 0.225, "Pb 6p": 0.008}, "conduction": {"O 2s": 0.135, "O 2p": 0.244, "Sn 5s": 0.579, "Pb 6s": 0.041}}, "gap_eV": {"r²SCAN": 2.361, "HSE06": 3.041, "dielectric-dependent hybrid": 3.194, "that hybrid with spin–orbit coupling": 3.181}, "structure_before_relaxing_A": {"symbols": ["O", "O", "O", "O", "O", "O", "O", "O", "O", "O", "O", "O", "Sn", "Sn", "Sn", "Sn", "Pb", "Pb", "Pb", "Pb"], "cell": [[5.649, 0.0, 0.0], [0.0, 5.649, 0.0], [0.0, 0.0, 8.238783]], "positions": [[1.271025, 1.553475, -0.205981], [4.095525, 1.271025, 0.205981], [1.553475, 4.377975, -0.205981], [4.377975, 4.095525, 0.205981], [0.282434, 0.0, 2.059696], [2.542066, 2.8245, 2.059696], [1.553475, 1.271025, 4.325373], [4.377975, 1.553475, 3.91341], [1.271025, 4.095525, 4.325373], [4.095525, 4.377975, 3.91341], [-0.282434, 0.0, 6.179087], [3.106934, 2.8245, 6.179087], [0.0, 0.0, 0.0], [2.8245, 2.8245, 0.0], [0.0, 0.0, 4.119392], [2.8245, 2.8245, 4.119392], [2.8245, 0.0, 2.059696], [0.0, 2.8245, 2.059696], [2.8245, 0.0, 6.179087], [0.0, 2.8245, 6.179087]]}, "structure_after_relaxing_A": {"symbols": ["O", "O", "O", "O", "O", "O", "O", "O", "O", "O", "O", "O", "Sn", "Sn", "Sn", "Sn", "Pb", "Pb", "Pb", "Pb"], "cell": [[5.649, 0.0, 0.0], [0.0, 5.649, 0.0], [0.0, -0.065242, 8.335271]], "positions": [[1.135189, 1.622521, 8.232609], [3.959689, 1.136737, 0.102662], [1.689311, 4.447021, 8.232609], [4.513811, 3.961237, 0.102662], [0.220636, -0.01631, 2.083818], [2.603864, 2.80819, 2.083818], [1.689311, 1.104116, 4.270298], [4.513811, 1.655142, 4.064973], [1.135189, 3.928616, 4.270298], [3.959689, 4.479642, 4.064973], [5.428364, -0.048931, 6.251453], [3.045136, 2.775569, 6.251453], [0.0, 0.0, -0.0], [2.8245, 2.8245, 0.0], [0.0, -0.032621, 4.167635], [2.8245, 2.791879, 4.167635], [2.761956, -0.01631, 2.083818], [0.062544, 2.80819, 2.083818], [2.887044, -0.048931, 6.251453], [-0.062544, 2.775569, 6.251453]]}}, {"material": "BaTiO₃", "is_an_ordered_model_of_an_alloy": false, "strains_along_the_cell_vectors_in_the_plane_percent": [0.0, 0.0], "principal_strains_in_the_plane_percent": [0.0, 0.0], "strain_along_the_growth_percent": -0.01, "mean_bonds_A": {"Ti–O": 1.997}, "mean_B_O_B_angles_degrees": {"in the plane": 180.0, "across the plane": 180.0}, "electronic_permittivity_r2scan": 6.04, "share_of_exact_exchange": 0.165, "orbitals_of_the_edges_r2scan": {"valence": {"O 2p": 1.0}, "conduction": {"Ti 3d": 1.0}}, "gap_eV": {"r²SCAN": 2.173, "HSE06": 3.222, "dielectric-dependent hybrid": 3.203, "that hybrid with spin–orbit coupling": 3.187}, "structure_before_relaxing_A": {"symbols": ["O", "O", "O", "O", "O", "O", "O", "O", "O", "O", "O", "O", "Ti", "Ti", "Ti", "Ti", "Ba", "Ba", "Ba", "Ba"], "cell": [[5.649, 0.0, 0.0], [0.0, 5.649, 0.0], [0.0, 0.0, 7.988]], "positions": [[1.271025, 1.553475, -0.199722], [4.095525, 1.271025, 0.199722], [1.553475, 4.377975, -0.199722], [4.377975, 4.095525, 0.199722], [0.282418, 0.0, 1.997], [2.542082, 2.8245, 1.997], [1.271025, 1.553475, 4.193722], [4.095525, 1.271025, 3.794278], [1.553475, 4.377975, 4.193722], [4.377975, 4.095525, 3.794278], [-0.282418, 0.0, 5.991], [3.106918, 2.8245, 5.991], [0.0, 0.0, 0.0], [2.8245, 2.8245, 0.0], [0.0, 0.0, 3.994], [2.8245, 2.8245, 3.994], [2.8245, 0.0, 1.997], [0.0, 2.8245, 1.997], [2.8245, 0.0, 5.991], [0.0, 2.8245, 5.991]]}, "structure_after_relaxing_A": {"symbols": ["O", "O", "O", "O", "O", "O", "O", "O", "O", "O", "O", "O", "Ti", "Ti", "Ti", "Ti", "Ba", "Ba", "Ba", "Ba"], "cell": [[5.649, 0.0, 0.0], [0.0, 5.649, 0.0], [0.0, 0.0, 7.987592]], "positions": [[1.412402, 1.412211, 7.987475], [4.236902, 1.412289, 0.000116], [1.412098, 4.236711, 7.987475], [4.236598, 4.236789, 0.000116], [0.000198, -4.3e-05, 1.996898], [2.824302, 2.824457, 1.996898], [1.412402, 1.412211, 3.993912], [4.236902, 1.412289, 3.99368], [1.412098, 4.236711, 3.993912], [4.236598, 4.236789, 3.99368], [5.648802, 4.3e-05, 5.990694], [2.824698, 2.824543, 5.990694], [0.0, 0.0, -0.0], [2.8245, 2.8245, -0.0], [-0.0, 0.0, 3.993796], [2.8245, 2.8245, 3.993796], [2.824537, -9e-06, 1.996898], [-3.7e-05, 2.824491, 1.996898], [2.824463, 9e-06, 5.990694], [3.7e-05, 2.824509, 5.990694]]}}], "superlattice": {"thicknesses_A": {"BaTiO₃": 22.0, "PbSnO₃": 27.1}, "atoms_held": [1, 3, 6, 8, 11, 14, 17, 20, 23, 26, 29, 31, 34, 36, 39, 42, 45, 48, 51, 53, 56, 59, 63, 66, 70, 73, 76, 79, 82, 85, 89, 92, 95, 98, 102, 105, 108, 111, 115, 118], "structure_before_relaxing_A": {"symbols": ["O", "O", "O", "O", "O", "O", "O", "O", "O", "O", "O", "O", "O", "O", "O", "O", "O", "O", "O", "O", "O", "O", "O", "O", "O", "O", "O", "O", "O", "O", "O", "O", "O", "Ti", "Ti", "Ti", "Ti", "Ti", "Ti", "Ti", "Ti", "Ti", "Ti", "Ti", "Ba", "Ba", "Ba", "Ba", "Ba", "Ba", "Ba", "Ba", "Ba", "Ba", "Ba", "O", "O", "O", "O", "O", "O", "O", "O", "O", "O", "O", "O", "O", "O", "O", "O", "O", "O", "O", "O", "O", "O", "O", "O", "O", "O", "O", "O", "O", "O", "O", "O", "O", "O", "O", "O", "O", "O", "O", "Sn", "Sn", "Sn", "Sn", "Sn", "Sn", "Sn", "Sn", "Sn", "Sn", "Sn", "Sn", "Sn", "Pb", "Pb", "Pb", "Pb", "Pb", "Pb", "Pb", "Pb", "Pb", "Pb", "Pb", "Pb", "Pb"], "cell": [[5.649, 0.0, 0.0], [0.0, 5.649, 0.0], [0.0, -0.212036, 49.055509]], "positions": [[1.412402, 1.200175, 49.055392], [1.412402, 1.412211, 7.987475], [1.412402, 1.412211, 15.975067], [4.236902, 1.412289, 7.987708], [4.236902, 1.412289, 15.9753], [1.412098, 4.024675, 49.055392], [1.412098, 4.236711, 7.987475], [1.412098, 4.236711, 15.975067], [4.236598, 4.236789, 7.987708], [4.236598, 4.236789, 15.9753], [0.000198, -4.3e-05, 1.996898], [0.000198, -4.3e-05, 9.98449], [0.000198, -4.3e-05, 17.972082], [2.824302, 2.824457, 1.996898], [2.824302, 2.824457, 9.98449], [2.824302, 2.824457, 17.972082], [1.412402, 1.412211, 3.993912], [1.412402, 1.412211, 11.981504], [1.412402, 1.412211, 19.969096], [4.236902, 1.412289, 3.99368], [4.236902, 1.412289, 11.981272], [4.236902, 1.412289, 19.968864], [1.412098, 4.236711, 3.993912], [1.412098, 4.236711, 11.981504], [1.412098, 4.236711, 19.969096], [4.236598, 4.236789, 3.99368], [4.236598, 4.236789, 11.981272], [4.236598, 4.236789, 19.968864], [5.648802, 4.3e-05, 5.990694], [5.648802, 4.3e-05, 13.978286], [2.824698, 2.824543, 5.990694], [2.824698, 2.824543, 13.978286], [2.824698, 2.824543, 21.965878], [-0.0, -0.0, 0.0], [-0.0, -0.0, 7.987592], [-0.0, -0.0, 15.975184], [2.8245, 2.8245, 7.987592], [2.8245, 2.8245, 15.975184], [-0.0, -0.0, 3.993796], [-0.0, -0.0, 11.981388], [-0.0, -0.0, 19.96898], [2.8245, 2.8245, 3.993796], [2.8245, 2.8245, 11.981388], [2.8245, 2.8245, 19.96898], [2.824537, -9e-06, 1.996898], [2.824537, -9e-06, 9.98449], [2.824537, -9e-06, 17.972082], [5.648963, 2.824491, 1.996898], [5.648963, 2.824491, 9.98449], [5.648963, 2.824491, 17.972082], [2.824463, 9e-06, 5.990694], [2.824463, 9e-06, 13.978286], [3.7e-05, 2.824509, 5.990694], [3.7e-05, 2.824509, 13.978286], [3.7e-05, 2.824509, 21.965878], [1.135189, 1.671452, 23.947034], [1.135189, 1.60621, 32.282305], [1.135189, 1.540968, 40.617576], [3.959689, 1.120426, 24.152358], [3.959689, 1.055184, 32.487629], [3.959689, 0.989942, 40.8229], [3.959689, 1.136737, 0.102662], [1.689311, 4.495952, 23.947034], [1.689311, 4.43071, 32.282305], [1.689311, 4.365468, 40.617576], [4.513811, 3.944926, 24.152358], [4.513811, 3.879684, 32.487629], [4.513811, 3.814442, 40.8229], [4.513811, 3.961237, 0.102662], [0.220636, -0.032621, 26.133514], [0.220636, -0.097863, 34.468785], [0.220636, -0.163105, 42.804056], [2.603864, 2.791879, 26.133514], [2.603864, 2.726637, 34.468785], [2.603864, 2.661395, 42.804056], [1.689311, 1.087805, 28.319994], [1.689311, 1.022563, 36.655265], [1.689311, 0.957321, 44.990536], [4.513811, 1.638831, 28.114669], [4.513811, 1.573589, 36.44994], [4.513811, 1.508347, 44.785211], [1.135189, 3.912305, 28.319994], [1.135189, 3.847063, 36.655265], [1.135189, 3.781821, 44.990536], [3.959689, 4.463331, 28.114669], [3.959689, 4.398089, 36.44994], [3.959689, 4.332847, 44.785211], [5.428364, 0.0, 21.965878], [5.428364, -0.065242, 30.301149], [5.428364, -0.130484, 38.63642], [5.428364, -0.195726, 46.971691], [3.045136, 2.759258, 30.301149], [3.045136, 2.694016, 38.63642], [3.045136, 2.628774, 46.971691], [-0.0, -0.016311, 24.049696], [-0.0, -0.081553, 32.384967], [-0.0, -0.146795, 40.720238], [2.8245, 2.808189, 24.049696], [2.8245, 2.742947, 32.384967], [2.8245, 2.677705, 40.720238], [2.8245, 2.8245, 0.0], [-0.0, -0.048932, 28.217331], [-0.0, -0.114174, 36.552602], [-0.0, -0.179416, 44.887873], [2.8245, 2.775568, 28.217331], [2.8245, 2.710326, 36.552602], [2.8245, 2.645084, 44.887873], [2.761956, -0.032621, 26.133514], [2.761956, -0.097863, 34.468785], [2.761956, -0.163105, 42.804056], [0.062544, 2.791879, 26.133514], [0.062544, 2.726637, 34.468785], [0.062544, 2.661395, 42.804056], [2.887044, 0.0, 21.965878], [2.887044, -0.065242, 30.301149], [2.887044, -0.130484, 38.63642], [2.887044, -0.195726, 46.971691], [5.586456, 2.759258, 30.301149], [5.586456, 2.694016, 38.63642], [5.586456, 2.628774, 46.971691]]}, "structure_after_relaxing_A": {"symbols": ["O", "O", "O", "O", "O", "O", "O", "O", "O", "O", "O", "O", "O", "O", "O", "O", "O", "O", "O", "O", "O", "O", "O", "O", "O", "O", "O", "O", "O", "O", "O", "O", "O", "Ti", "Ti", "Ti", "Ti", "Ti", "Ti", "Ti", "Ti", "Ti", "Ti", "Ti", "Ba", "Ba", "Ba", "Ba", "Ba", "Ba", "Ba", "Ba", "Ba", "Ba", "Ba", "O", "O", "O", "O", "O", "O", "O", "O", "O", "O", "O", "O", "O", "O", "O", "O", "O", "O", "O", "O", "O", "O", "O", "O", "O", "O", "O", "O", "O", "O", "O", "O", "O", "O", "O", "O", "O", "O", "O", "Sn", "Sn", "Sn", "Sn", "Sn", "Sn", "Sn", "Sn", "Sn", "Sn", "Sn", "Sn", "Sn", "Pb", "Pb", "Pb", "Pb", "Pb", "Pb", "Pb", "Pb", "Pb", "Pb", "Pb", "Pb", "Pb"], "cell": [[5.649, 0.0, 0.0], [0.0, 5.649, 0.0], [0.0, -0.212036, 49.055509]], "positions": [[1.354454, 1.181452, 48.971429], [1.412402, 1.412211, 7.987475], [1.471271, 1.429716, 15.978788], [4.236902, 1.412289, 7.987708], [4.299344, 1.390481, 15.982414], [1.378421, 4.077118, 48.93085], [1.412098, 4.236711, 7.987475], [1.473499, 4.217249, 15.975593], [4.236598, 4.236789, 7.987708], [4.298239, 4.253287, 15.97861], [0.014237, -0.02186, 1.98284], [0.000198, -4.3e-05, 9.98449], [0.014858, -0.011177, 17.979391], [2.794522, 2.822304, 2.017538], [2.824302, 2.824457, 9.98449], [2.825305, 2.825559, 17.974641], [1.388258, 1.358722, 3.990029], [1.412402, 1.412211, 11.981504], [1.369779, 1.378245, 19.968387], [4.255586, 1.359861, 3.977358], [4.236902, 1.412289, 11.981272], [4.195487, 1.42427, 19.947069], [1.425195, 4.184831, 4.001658], [1.412098, 4.236711, 11.981504], [1.358207, 4.237042, 19.98949], [4.208932, 4.185833, 3.987001], [4.236598, 4.236789, 11.981272], [4.177159, 4.214617, 19.970646], [5.644087, -0.01031, 5.99983], [5.648802, 4.3e-05, 13.978286], [2.823991, 2.810649, 5.990312], [2.824698, 2.824543, 13.978286], [2.856743, 2.723269, 21.954303], [-0.013384, 0.014434, -0.077224], [0.0, 0.0, 7.987592], [-0.092808, -0.00156, 15.976099], [2.8245, 2.8245, 7.987592], [2.728783, 2.824573, 15.980425], [-0.001466, 0.106239, 3.967752], [0.0, 0.0, 11.981388], [0.128744, 0.004142, 19.969751], [2.816114, 2.93442, 4.003401], [2.8245, 2.8245, 11.981388], [2.938604, 2.831596, 19.977695], [2.818099, 0.022021, 1.98589], [2.824537, -9e-06, 9.98449], [2.837929, -0.00256, 17.98026], [5.639404, 2.850217, 1.986264], [5.648963, 2.824491, 9.98449], [5.656667, 2.820685, 17.970298], [2.823568, 0.019803, 5.999389], [2.824463, 9e-06, 13.978286], [-0.003315, 2.842038, 5.999691], [3.7e-05, 2.824509, 13.978286], [0.051521, 2.840475, 21.946955], [1.169468, 1.655874, 24.107558], [1.135189, 1.60621, 32.282305], [1.142178, 1.533162, 40.659432], [3.999557, 1.146832, 24.087372], [3.959689, 1.055184, 32.487629], [3.966742, 0.989718, 40.837146], [4.244189, 1.359436, 0.0022], [1.687331, 4.484848, 23.906448], [1.689311, 4.43071, 32.282305], [1.687694, 4.357955, 40.593944], [4.498348, 3.977618, 24.124852], [4.513811, 3.879684, 32.487629], [4.520491, 3.806228, 40.801417], [4.285971, 4.25265, -0.056762], [0.202914, -0.180884, 26.144409], [0.220636, -0.097863, 34.468785], [0.202664, -0.301481, 42.813799], [2.649353, 2.963838, 26.142484], [2.603864, 2.726637, 34.468785], [2.624328, 2.772729, 42.803255], [1.695069, 1.091721, 28.254737], [1.689311, 1.022563, 36.655265], [1.718769, 0.913779, 44.929438], [4.518704, 1.646373, 28.093235], [4.513811, 1.573589, 36.44994], [4.52287, 1.50915, 44.778325], [1.142292, 3.919553, 28.365499], [1.135189, 3.847063, 36.655265], [1.110568, 3.745524, 45.029564], [3.949548, 4.484054, 28.174853], [3.959689, 4.398089, 36.44994], [3.940998, 4.337838, 44.863937], [5.511203, 0.01576, 21.951606], [5.442181, 0.030855, 30.302385], [5.428364, -0.130484, 38.63642], [5.52034, -0.126377, 46.980951], [3.032414, 2.671082, 30.303272], [3.045136, 2.694016, 38.63642], [2.980833, 2.491619, 46.937559], [0.025344, -0.011523, 24.059544], [0.0, -0.081553, 32.384967], [0.002412, -0.148661, 40.722988], [2.838696, 2.814671, 24.057994], [2.8245, 2.742947, 32.384967], [2.82836, 2.672696, 40.717098], [2.812686, 2.837303, -0.063126], [0.001303, -0.04444, 28.221627], [0.0, -0.114174, 36.552602], [-0.000947, -0.186847, 44.903912], [2.830682, 2.781979, 28.2213], [2.8245, 2.710326, 36.552602], [2.819088, 2.635144, 44.876206], [2.770878, -0.095641, 26.131679], [2.761956, -0.097863, 34.468785], [2.767122, -0.216524, 42.817695], [0.071536, 2.856306, 26.133039], [0.062544, 2.726637, 34.468785], [0.057716, 2.714459, 42.794291], [2.989722, 0.076776, 21.924778], [2.880232, -0.019632, 30.288806], [2.887044, -0.130484, 38.63642], [2.860923, -0.137342, 46.986194], [5.588505, 2.71967, 30.308929], [5.586456, 2.694016, 38.63642], [5.584265, 2.608169, 47.00266]]}}, "run_times": ["r²SCAN relaxation of a strained layer in the DFT code, 4 runs (20 atoms): 22 to 74 s each on 16 vCPUs (AMD EPYC, Intel Xeon).", "r²SCAN bands and permittivity of a strained layer in the DFT code, 2 runs (20 atoms): 106 to 188 s each on 16 vCPUs (Intel Xeon).", "r²SCAN, HSE06, dielectric-dependent hybrid and spin–orbit levels of a strained layer in the DFT code, 2 runs (20 atoms): 122 to 131 s each on 16 vCPUs (AMD EPYC).", "r²SCAN relaxation of the superlattice (120 atoms): 583 s on 16 vCPUs (AMD EPYC)."]}